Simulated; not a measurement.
{"formula": "Cu2SeS", "space_group": "P-4m2", "property": "orbital make-up of the electronic states", "method": {"name": "r²SCAN, with Löwdin's projections of the states", "program": "our DFT code", "known_error": "In our tests on 61 crystals, our DFT code and VASP agreed within 0.05 eV on a centre and 1 point on a share nine times in ten, but another choice of orbitals often changes a share by 10 to 60% of itself, and typically moves a centre by 0.1 eV, or by 0.3 for an early metal's d and 0.7 for a metal's p."}, "notes": ["Our DFT code projects the states on free atoms' orbitals, made orthogonal by Löwdin's method, and our own script averages over energy, so counts and shares are approximate.", "A shell's centre is the mean energy of the middle 80% of its filled states, over all its element's atoms, and its marks are the means around their 10% and 90% points. Its count includes its share of the bonds, so a formally empty shell has one too.", "Energies are from the Fermi level, and states are counted down to −12 eV, or −17 for Se 4p and S 3p. A shell may have gaps between its marks, so its centre is a mean and needn't be a level. Weight in a distant band can pull a mark far out, and the centre too.", "Densities of states are of both spins, and are converged to about 5%, except beside narrow peaks and in dips. Those at the Fermi level are averaged over about 0.1 eV, so beside a steep edge they take in its tail.", "The rest of the states lies in shells that aren't named, such as most elements' outer s, or in no orbital, as between the atoms. Most metals' empty p shells aren't projected on, so their neighbours' counts and shares take in part of that weight.", "These states are calculated without spin–orbit coupling, which would split Se 4p."], "structure": {"cell": {"a": 3.74, "c": 5.322}, "sites": [["Cu", "2g", 0, 0.5, 0.2712], ["Se", "1a", 0, 0, 0], ["S", "1c", 0.5, 0.5, 0.5]], "relaxed_in": "r²SCAN", "starting_structure": "a calculated one, made by putting other elements into a structure from the Materials Project or the Crystallography Open Database and relaxing it with the learned potential PET-OMat"}, "values": {"filled_shells": {"Cu 3d": {"electrons_per_atom": 9.5, "centre_eV": -2.69, "lower_mark_eV": -4.3, "upper_mark_eV": -1.1}, "Se 4p": {"electrons_per_atom": 4.7, "centre_eV": -3.22, "lower_mark_eV": -5.3, "upper_mark_eV": -0.5}, "S 3p": {"electrons_per_atom": 4.9, "centre_eV": -3.56, "lower_mark_eV": -5.4, "upper_mark_eV": -0.5}}, "states_at_the_fermi_level_per_eV_per_atom": 0.82, "mean_states_per_eV_per_atom_in_ranges_from_the_fermi_level": {"−1.5 to 0 eV": 0.95, "−0.3 to 0 eV": 0.83, "0 to 0.3 eV": 0.68, "0 to 1.5 eV": 0.33}, "shares_at_the_fermi_level_percent": {"Cu 3d": 37, "Se 4p": 33, "S 3p": 26, "the rest": 4}, "states_at_the_fermi_level_per_eV_per_atom_of_its_element": {"Cu 3d": 0.6, "Se 4p": 1.09, "S 3p": 0.85}}, "ground_state": {"method": "r²SCAN", "program": "our DFT code", "energy_above_hull_meV_per_atom": 15, "magnetic_order": "none"}, "notes_on_the_results": {"notes": ["Within 1.5 eV of the Fermi level the density of states, per eV and atom and averaged over about 0.1 eV, is highest (1.11) at −1.15 eV. It stays above half of that from −2.88 to +0.38 eV, which reaches beyond those 1.5 eV. Within 1.5 eV of the Fermi level it is lowest (0.000) at the upper end of that range."]}, "run_times": {"this_property": ["Our DFT code, r²SCAN single point with density of states (4 atoms, 700 k-points, 4,212-point k-mesh for the density of states): 37 s on 4 vCPUs (AMD EPYC)."]}}